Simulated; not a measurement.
{"formula": "La2NiIrB2N2", "space_group": "P-4m2", "property": "optical response and colour of a metal", "method": {"name": "r²SCAN", "program": "dft", "known_error": "In our tests on 21 metals, its reflectance near 633 nm missed the measured one by 4 percentage points in the median, but by 19 to 28 in copper, TiN and AuAl₂, and in an earlier test by 38 in VN."}, "notes": ["The spectrum is that of independent particles, without local fields or spin–orbit coupling. The free electrons' damping isn't calculated, but taken as 0.1 eV. The transitions between bands are smeared by 0.1 eV, and their lifetimes, which would smooth peaks and dips, are left out.", "A reflectance is a flat surface's at normal incidence, and the colour is that of its mirror reflection in daylight. They and ε are means over polarisations. The film is free-standing and has that mean ε, and the sunlight is AM1.5G. The sphere is far smaller than the wavelength, and a value for a range is a mean over photon energy.", "r²SCAN misplaces the f levels of La, so the transitions from or to them are unreliable.", "The lowest plasmon is taken as the first energy at which ε₁ rises through zero with an ε₂ under 2, or under 5 if that zero is sharp. The strongest peak of energy loss can lie far higher. Over 8 eV ε₁ often grazes zero, so the plasmon can be many eV wide, and another zero could have counted. Its energy hasn't been tested against measurement."], "structure": {"cell": {"a": 3.752, "c": 7.679}, "sites": [["La", "2g", 0, 0.5, 0.3293], ["Ni", "1a", 0, 0, 0], ["Ir", "1b", 0.5, 0.5, 0], ["B", "2g", 0, 0.5, 0.8538], ["N", "2g", 0, 0.5, 0.6612]], "relaxed_in": "r²SCAN", "starting_structure": "a calculated one from the Open Quantum Materials Database"}, "values": {"unscreened_plasma_energy_of_free_electrons_eV": 4.15, "least_unscreened_plasma_energy_over_polarisations_eV": 3.85, "polarisation_of_plasmon_and_onset": "along c", "lowest_plasmon_eV": 12.18, "interband_onset_eV": null, "reflectance_percent": {"450 nm": 37, "550 nm": 42, "633 nm": 38, "650 nm": 38}, "permittivity_at_633_nm": {"ε1": 5.3, "ε2": 9.5}, "interband_ε2": {"0.5 eV": 23, "0.75 eV": 22, "1 eV": 17, "1.25 eV": 9.6, "1.5 eV": 6.9, "2 eV": 9.3, "3 eV": 9.5, "5 eV": 6.3}, "colour_CIELAB": {"L*": 70, "a*": -6, "b*": 5, "C*": 7}, "sunlight_absorbed_by_an_opaque_piece_percent": 53, "daylight_through_a_10_nm_film_percent": 37, "width_of_hyperbolic_range_eV": 0.0, "absorption_of_a_small_sphere_in_water_um2_per_um3": {"400 to 700 nm": 18, "700 to 1350 nm": 11}, "mean_interband_ε2_from_800_to_2500_nm": 15}, "ground_state": {"method": "r²SCAN", "program": "dft", "energy_above_hull_meV_per_atom": 0, "magnetic_order": "none"}, "notes_on_the_results": {"notes": ["The free electrons' plasma energy is 4.15 eV (3.8 across c and 4.7 along c). The plasmon is given for light polarised along c, where the crystal conducts best. That polarisation's ε₁ first rises through zero at 1.48 eV, but with an ε₂ of 4.5 that is too damped to count as a plasmon. With such a loss a zero counts only if its width is under a fifth of its energy, and this one's width is 0.37 eV. The lowest zero that is sharp, or has little loss, is the plasmon at 12.18 eV.", "Up to 8 eV, the mean ε₂ of the transitions between bands has a local peak of 12 at 2.4 eV. For light polarised along c, the ε₂ of the transitions between bands is already over 1 at 0.3 eV, the lowest energy that is looked at, so no onset is given. A clear window, in which it stays under 1 just above the plasmon, is looked for only where the plasmon lies under 5 eV.", "At 633 nm, by axis, ε is 2.5 + 12i across c and 11 + 4.2i along c. Depending on the polarisation, it reflects 42% across c and 31% along c, a contrast of 11 points.", "Between 0.5 and 5 eV, a small sphere of it in water absorbs with its most prominent peak at 1.40 eV, where its cross-section for each volume is 19 μm² per μm³ and ε is −2.0 + 5.1i for the polarisation that absorbs most. By 5 eV that cross-section has risen further, to 45. The sphere's plasmon needs ε₁ near −3.5 and a small ε₂.", "From 3.81 eV to 4.25 eV, ε₁ is negative for one polarisation and positive for another, and that is the widest of several such stretches. But to count as hyperbolic it has to be larger in size than ε₂ in both, and no such range is 0.05 eV wide. Within that stretch it comes nearest at 4.04 eV, where ε is 3.6 + 5.6i across c and −0.60 + 8.7i along c."]}, "run_times": {"this_property": ["r²SCAN single point with independent-particle optics (8 atoms, 512 k-points, 69 empty bands, k·p interpolation between the k-points): 9.5 min on 4 vCPUs (AMD EPYC)."]}}